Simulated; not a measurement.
{"formula": "AgAu2Zn", "space_group": "Imm2", "property": "Mössbauer parameters", "of": {"nucleus": "197Au"}, "method": {"name": "r²SCAN", "program": "dft", "known_error": "Those of linear gold(I) were 11 to 38% too small, and those of square-planar gold(III) up to 1.9 mm/s off, most of all where the measured one is near zero."}, "notes": ["Spin–orbit coupling is left out, which can move the gradients at and beside Au. In our tests it moved some heavy elements' by next to nothing, and Bi's in Bi₂Se₃ by over half.", "Where the asymmetry is near 1, the signs and Vzz's axis say little."], "structure": {"cell": {"a": 3.831, "b": 4.154, "c": 8.35}, "sites": [["Ag", "2a", 0, 0, 0], ["Au", "2a", 0, 0, 0.48], ["Au", "2b", 0, 0.5, 0.2392], ["Zn", "2b", 0, 0.5, 0.7441]], "relaxed_in": "r²SCAN", "starting_structure": "a calculated one from the Alexandria database"}, "values": {"sites": {"Au1": {"isomer_shift_mm_per_s": null, "quadrupole_splitting_mm_per_s": 0.24, "Vzz_1e21_V_per_m2": 2.04, "asymmetry": 0.86, "Vzz_axis": "along a"}, "Au2": {"isomer_shift_mm_per_s": null, "quadrupole_splitting_mm_per_s": -1.18, "Vzz_1e21_V_per_m2": -10.2, "asymmetry": 0.77, "Vzz_axis": "along c"}}}, "ground_state": {"method": "r²SCAN", "program": "dft", "energy_above_hull_meV_per_atom": 35, "magnetic_order": "none"}, "notes_on_the_results": {"notes": ["The parameters are for atoms at rest. Velocities are for the γ ray of 77.3 keV. The splitting has the sign of eQVzz, for the ground level's tabulated quadrupole moment Q of +547 mb (Stone, IAEA, INDC(NDS)-0833, 2021). A site's number counts its element's sites in the structure's order.", "At Au1 the isomer shift comes out as +0.99 mm/s.", "At Au2 the isomer shift comes out as +1.19 mm/s.", "By Löwdin's projections in the DFT code, Au1's d orbitals hold 9.79 electrons, and dxy + dx²−y² − (dxz + dyz)/2 − dz² is 0.00, with z along the axis of Vzz; Au2's d orbitals hold 9.80 electrons, and dxy + dx²−y² − (dxz + dyz)/2 − dz² is 0.00, with z along the axis of Vzz. These counts move charge from anions to cations, so they compare only between sites with like neighbours, and to about 0.03 electron. A positive imbalance makes Vzz more positive, but uneven p orbitals, which aren't counted, often outweigh it.", "The isomer shift is against a source in Pt, from the density at the nucleus by a straight line that is fitted to the measured shifts of 12 sites. It misses those by nearly a fifth of their range, so the shift isn't given as a value.", "The remaining notes are on the crystal's structure and ground state.", "The crystal lies 35 meV per atom above another structure of this formula, one built by analogy with a form of CuAgAu₂, in space group P4/mmm."]}, "run_times": {"this_property": ["r²SCAN single point with electric field gradients (4 atoms, 16,000 k-points): 1.9 min on 16 vCPUs (Intel Xeon).", "r²SCAN single point with electric field gradients on a coarser k-mesh as a check (4 atoms, 6,000 k-points): 42 s on 4 vCPUs (Intel Xeon).", "r²SCAN single point (4 atoms, 3,072 k-points): 98 s on 4 vCPUs (Intel Xeon).", "Together these used 39 vCPU-minutes."]}}